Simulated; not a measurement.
{"formula": "NiSi", "space_group": "Pnma", "property": "relaxed structure and ground state", "method": {"name": "LAK", "program": "VASP 6.6.1", "in_general": "The crystal is relaxed with density functional theory in VASP, a plane-wave PAW code, using LAK, a meta-GGA functional, with spin. DFT starts from a learned potential's guess (PET-MAD or PET-OMat) where that lies near the starting structure, and from the starting structure too where the guess goes far. A few collinear magnetic orders are tried wherever a moment survives, and the relaxation keeps the starting symmetry unless such an order lowers it. All this is at 0 K, for perfectly ordered crystals, without zero-point energy, spin–orbit coupling, a Hubbard U or long-range dispersion forces. VASP gives the energies, forces and stresses, and our own optimiser moves the atoms and the cell, with the stress corrected for the finite cutoff."}, "values": {"volume_Å3_per_atom": 12.25, "density_g_per_cm3": 5.88, "formation_energy_eV_per_atom": -0.312, "band_gap_eV": 0.0, "magnetic_order": "none"}, "structure": {"cell": {"a": 5.17, "b": 3.352, "c": 5.656}, "sites": [["Ni", "4c", 0.006, 0.25, 0.188], ["Si", "4c", 0.1761, 0.25, 0.5806]], "relaxed_in": "LAK", "starting_structure": "a measured one from the Crystallography Open Database", "before_relaxation": {"space_group": "Pnma", "cell": {"a": 5.173, "b": 3.338, "c": 5.605}, "sites": [["Ni", "4c", 0.0078, 0.25, 0.1875], ["Si", "4c", 0.1787, 0.25, 0.5825]]}}, "measured": ["Measured at an unlisted temperature: a = 5.173 Å, b = 3.338 Å and c = 5.605 Å (Lord et al., Journal of Applied Crystallography, 2015; COD 2300558). The relaxed volume is 1.3% larger. In the measured cell, the relaxed fractional coordinates put every atom within 0.02 Å of its measured place."], "notes_on_the_results": {"notes": ["Relaxed NiSi: space group Pnma, 8 atoms in the primitive cell, 12.25 Å³ per atom, 5.88 g/cm³", "Neighbours: Ni has 6 Si at 2.28 to 2.42 Å and 4 Ni (2 at 2.68 and 2 at 2.71 Å). Si has 6 Ni at 2.28 to 2.42 Å and 2 Si at 2.64 Å.", "Formation energy: −0.312 eV per atom, from ferromagnetic fcc Ni (space group Fm-3m) and Si (space group Fd-3m).", "Magnetism: no moments. No lower state came from starting with parallel spins.", "Band gap (LAK): none, so it is a metal. Its electrons could fill whole bands, but these overlap the next by at least 1.97 eV. The density of states at the Fermi level, averaged over about 0.1 eV, is 0.27 per eV per atom."]}, "run_times": {"this_calculation": ["VASP, LAK single point, 4 runs (8 atoms): from 76 s (54 k-points, spin-polarised, light settings) to 3.8 min (480 k-points) on 4 vCPUs, summing to 9.9 min.", "The learned potential PET-OMat, finite-difference Hessian to precondition DFT's relaxation, 2 runs (8 atoms): 8 to 9 s each on 4 vCPUs (AMD EPYC).", "VASP, LAK relaxation, 2 runs (8 atoms): 7.6 min (224 k-points, 6 steps) and 8.2 min (480 k-points, 5 steps) on 16 vCPUs (AMD EPYC).", "VASP, LAK single point with band energies (8 atoms, 450 k-points, bands at 222 k-points): 4.4 min on 16 vCPUs (Intel Xeon).", "Together these used 6.1 vCPU-hours."]}}